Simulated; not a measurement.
{"formula": "Ta2Ir2GaSb", "space_group": "I-42d", "property": "dielectric response", "method": {"name": "r²SCAN perturbation theory, at 0 K", "program": "dft"}, "notes": ["In our tests on crystals that have gaps under 1.5 eV and no Pb or Bi, the electronic permittivity was up to 40% off.", "The indices and the reflectance, at normal incidence, hold well below the gap and above the vibrations, and the polarisability is by Clausius and Mossotti's relation. A single permittivity is a mean over directions, and the single index and the reflectance follow from the mean electronic permittivity. The principal indices are listed lowest first, and the birefringence is their spread.", "Tensors have x along a and y in the plane of a and b, and a Born tensor is that of the atom at its site's listed position, with a row for each direction of the field.", "The listed frequencies are harmonic, at Γ and transverse, with each degenerate set given once. Stability away from Γ wasn't calculated.", "The static permittivity is for a cell that keeps its shape, so it leaves out any part from a piezoelectric strain.", "The values leave out spin–orbit coupling.", "The remaining notes are on the crystal's structure and ground state.", "In an intermetallic compound, boride, carbide or silicide of a transition metal, the gap in r²SCAN can be too wide as well as too narrow."], "caution": "Some of these results are doubtful; see the notes after them.", "values": {"static_permittivity": 24.9, "electronic_permittivity": 16.9, "ionic_permittivity": 8.05, "refractive_index": 4.11, "principal_refractive_indices": [4.102, 4.113, 4.113], "birefringence": 0.011, "reflectance_below_the_gap": 0.37, "electronic_polarisability_Å3_per_formula_unit": 22.8, "static_permittivity_tensor": [[25.0, 0, 0], [0, 25.0, 0], [0, 0, 24.8]], "electronic_permittivity_tensor": [[16.9, 0, 0], [0, 16.9, 0], [0, 0, 16.8]], "born_charges_e": [{"site": "Ta", "mean": 4.23, "tensor": [[4.44, 0.37, 0], [0.42, 4.08, 0], [0, 0, 4.18]]}, {"site": "Ir", "mean": -6.05, "tensor": [[-6.07, 0, 0], [0, -6.06, 0.05], [0, -0.21, -6.01]]}, {"site": "Ga", "mean": 1.58, "tensor": [[1.61, 0.11, 0], [-0.11, 1.61, 0], [0, 0, 1.53]]}, {"site": "Sb", "mean": 2.05, "tensor": [[2.01, -0.19, 0], [0.19, 2.01, 0], [0, 0, 2.13]]}], "infrared_active_frequencies_cm-1": [110, 115, 127, 130, 142, 143, 167, 168, 195, 196, 204, 211, 219, 225], "permittivity_that_each_adds": [0.08, 0.02, 0.03, 0.1, 0.04, 0.02, 1.14, 1.45, 2.71, 0.86, 0.85, 0.61, 0.01, 0.12], "other_optical_frequencies_cm-1": [119, 147, 148, 150, 158, 163, 190, 205, 216], "highest_polar_longitudinal_frequency_cm-1": 236}, "structure": {"cell": {"a": 6.103, "c": 12.18}, "sites": [["Ta", "8c", 0, 0, 0.2446], ["Ir", "8d", 0.247, 0.25, 0.125], ["Ga", "4a", 0, 0, 0], ["Sb", "4b", 0, 0, 0.5]], "relaxed_in": "r²SCAN", "starting_structure": "a calculated one from the Open Quantum Materials Database"}, "ground_state": {"method": "r²SCAN", "program": "dft", "energy_above_hull_meV_per_atom": 0, "magnetic_order": "none"}, "notes_on_the_results": {"notes": ["The k-mesh may be coarse for the vibrations. It wasn't refined further, since a small error in their forces would change the static permittivity by under 4%.", "The least direct gap is only 0.94 eV in r²SCAN, whose gaps are usually too narrow, so the electronic permittivity and the figures that grow with it may be too large. In our tests r²SCAN's ε∞ was 7% above measurement in GaAs, but 29% in Cu₂O, whose band edge has d states.", "Of the 8.05 that the ions add to the mean permittivity, 2.71 comes from the vibration at 195 cm⁻¹ (kinetic energy 48% Ga and 36% Ir), 1.45 from that at 168 cm⁻¹ (52% Ta, 30% Ga and 11% Ir) and 1.14 from that at 167 cm⁻¹ (57% Ta, 21% Ir and 15% Sb). The lowest vibration that adds 0.1 or more is at 130 cm⁻¹ (44% Ta, 32% Ga and 18% Ir), and adds 0.10. The polar vibrations' mean frequency, weighted by what each adds and taken over inverse squares, is 184 cm⁻¹.", "The lowest optical vibration's kinetic energy is 42% Ir, 32% Sb and 25% Ta, and the highest one's 52% Sb, 25% Ta and 22% Ir."], "on_the_method": {"known_error": "In our tests against measurements, in r²SCAN, electronic permittivities over 5, in transition metals' compounds, were typically 16% too high (12 crystals), and static ones from 20 to 40 were 16% off (20, mostly measured at room temperature)."}}, "run_times": {"this_property": ["r²SCAN DFPT Γ-point phonons, permittivity and Born charges with their ground state (12 atoms, 5×5×5 k-mesh, further k-points of its own for the field's response): 98 s on 16 vCPUs (Intel Xeon)."]}}